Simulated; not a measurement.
{"formula": "La2Ni9Ga", "space_group": "Cmmm", "property": "electric field gradients and quadrupole couplings", "method": {"name": "r²SCAN", "program": "our DFT code", "known_error": "In our tests on 74 crystals, none a known magnet or with a U, 83 quadrupole couplings lay typically 10% from the measured ones, but small ones can be far off, and in four salts with nearly degenerate d orbitals Fe's Mössbauer splittings were mostly 1.6 to 3 times too large."}, "notes": ["The gradients are for atoms at rest. Vzz is the tensor's principal value of largest size. A coupling is the size of eQVzz/h, for the isotope's tabulated quadrupole moment Q (Stone, IAEA, INDC(NDS)-0833, 2021). A site's number counts its element's sites in the structure's order.", "The gradient at Ni1, Ni2, Ni3 and Ni4 is less sure than the known error says. In our repeats of gradients over 0.3 × 10²¹ V/m² that passed our other checks, our DFT code's and VASP's sizes differed by over a quarter at 17 of 48 sites of Ni and 12 of 44 of Ir, against 4% of all others.", "The gradients are those of the magnetic state, whose order, uneven filling of the orbitals or slight distortion can give a site a gradient or an asymmetry that the structure's symmetry forbids. Where it makes a site's atoms differ, the largest is given. An NQR line leaves out the hyperfine field of that order, which would split it."], "caution": "Some of these results are doubtful; see the notes after them.", "structure": {"cell": {"a": 5.017, "b": 8.56, "c": 7.974}, "sites": [["La", "4k", 0, 0, 0.2374], ["Ni", "2b", 0.5, 0, 0], ["Ni", "4e", 0.25, 0.25, 0], ["Ni", "4f", 0.25, 0.25, 0.5], ["Ni", "8n", 0, 0.3306, 0.2485], ["Ga", "2c", 0.5, 0, 0.5]], "relaxed_in": "r²SCAN", "starting_structure": "a guess, made by putting other elements into another crystal's structure, and relaxing or resizing it with learned potentials"}, "values": {"sites": {"La": {"Vzz_1e21_V_per_m2": 7.34, "asymmetry": 0.09, "isotope": "139La", "quadrupole_coupling_size_MHz": 36.6, "highest_NQR_line_MHz": 7.83}, "Ni1": {"Vzz_1e21_V_per_m2": -2.09, "asymmetry": 0.52, "isotope": "61Ni", "quadrupole_coupling_size_MHz": 8.19, "highest_NQR_line_MHz": 4.27}, "Ni2": {"Vzz_1e21_V_per_m2": -2.52, "asymmetry": 0.54, "isotope": "61Ni", "quadrupole_coupling_size_MHz": 9.85, "highest_NQR_line_MHz": 5.16}, "Ni3": {"Vzz_1e21_V_per_m2": 1.97, "asymmetry": 0.28, "isotope": "61Ni", "quadrupole_coupling_size_MHz": 7.7, "highest_NQR_line_MHz": 3.9}, "Ni4": {"Vzz_1e21_V_per_m2": -1.59, "asymmetry": 0.22, "isotope": "61Ni", "quadrupole_coupling_size_MHz": 6.22, "highest_NQR_line_MHz": 3.13}, "Ga": {"Vzz_1e21_V_per_m2": 7.34, "asymmetry": 0.73, "Vzz_axis": "along a", "isotope": "69Ga", "quadrupole_coupling_size_MHz": 30.3, "highest_NQR_line_MHz": 16.5}}}, "ground_state": {"method": "r²SCAN", "program": "our DFT code", "energy_above_hull_meV_per_atom": 5, "magnetic_order": "ferromagnetic"}, "notes_on_the_results": {"notes": ["By Löwdin's projections, Ga's p orbital along the axis of Vzz holds 0.79 electrons, and the two across it 0.94 each on average. These counts move charge from anions to cations, so they compare only between sites with like neighbours, and to about 0.03 electron. In our tests an imbalance of under 0.2 electron followed the gradient poorly.", "At La, Ni1, Ni2, Ni3 and Ni4, a coarser mesh of k-points may change the gradient by up to a quarter, or by 0.04 × 10²¹ V/m² where it is small.", "The remaining notes are on the crystal's structure and ground state.", "DFT often gives a metal weak moments that the real one lacks, so this one's may not be real."]}, "run_times": {"this_property": ["Our DFT code, r²SCAN single point with electric field gradients, 2 runs (12 atoms, spin-polarised): 62 s (480 k-points) and 1.8 min (1,080 k-points) on 16 vCPUs (AMD EPYC).", "Our DFT code, r²SCAN single point (12 atoms, 480 k-points, spin-polarised): 73 s on 16 vCPUs (AMD EPYC).", "Together these used 65 vCPU-minutes."]}}